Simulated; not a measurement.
{"formula": "CaMn2O4", "space_group": "P-1", "property": "electric field gradients and quadrupole couplings", "method": {"name": "r²SCAN+U (U = 1.7 eV on Mn)", "program": "our DFT code", "known_error": "In our tests on 74 crystals, none a known magnet or with a U, 83 quadrupole couplings lay typically 10% from the measured ones, but small ones can be far off, and in four salts with nearly degenerate d orbitals Fe's Mössbauer splittings were mostly 1.6 to 3 times too large."}, "notes": ["The gradients are for atoms at rest. Vzz is the tensor's principal value of largest size. A coupling is the size of eQVzz/h, for the isotope's tabulated quadrupole moment Q (Stone, IAEA, INDC(NDS)-0833, 2021). A site's number counts its element's sites in the structure's order.", "The gradients are those of the magnetic state, whose order, uneven filling of the orbitals or slight distortion can give a site a gradient or an asymmetry that the structure's symmetry forbids. Where it makes a site's atoms differ, the largest is given. An NQR line leaves out the hyperfine field of that order, which would split it.", "The remaining notes are on the crystal's structure and ground state.", "In our tests on oxides, the gap in r²SCAN with a U missed measured ones by 0.5 eV on average, and was about as often too wide as too narrow.", "r²SCAN+U can choose the wrong magnetic order, or give one to a crystal that really has none."], "caution": "Some of these results are doubtful; see the notes after them.", "structure": {"cell": {"a": 3.283, "b": 4.982, "c": 5.858, "alpha": 68.21, "beta": 80.29, "gamma": 82.44}, "sites": [["Ca", "1a", 0, 0, 0], ["Mn", "2i", 0.3056, 0.2812, 0.461], ["O", "2i", 0.1443, 0.4715, 0.6983], ["O", "2i", 0.4064, 0.0223, 0.285]], "relaxed_in": "r²SCAN+U (U = 1.7 eV on Mn)", "starting_structure": "a calculated one from the Alexandria database"}, "values": {"sites": {"Ca": {"Vzz_1e21_V_per_m2": 3.47, "asymmetry": 0.79, "isotope": "43Ca", "quadrupole_coupling_size_MHz": 3.43, "highest_NQR_line_MHz": 0.685}, "Mn": {"Vzz_1e21_V_per_m2": -2.14, "asymmetry": 0.6, "Vzz_axis": "at 39° to its shortest bond (to O)", "isotope": "55Mn", "quadrupole_coupling_size_MHz": 17.0, "highest_NQR_line_MHz": 4.82}, "O1": {"Vzz_1e21_V_per_m2": -2.87, "asymmetry": 0.81, "isotope": "17O", "quadrupole_coupling_size_MHz": 1.78, "highest_NQR_line_MHz": 0.486}, "O2": {"Vzz_1e21_V_per_m2": -3.42, "asymmetry": 0.33, "isotope": "17O", "quadrupole_coupling_size_MHz": 2.12, "highest_NQR_line_MHz": 0.623}}}, "ground_state": {"method": "r²SCAN+U", "program": "our DFT code", "energy_above_hull_meV_per_atom": 65, "magnetic_order": "antiferromagnetic"}, "repeats": [{"of": "a calculation of field gradients", "report": ["Electric field gradients at Mn, by VASP in r²SCAN+U, for the crystal at rest. Vzz is the tensor's principal value of largest size, in 10²¹ V/m², and η its asymmetry. C_Q is the size of eQVzz/h, for ⁵⁵Mn, which has spin 5/2 and Q = +330 mb. Every atom is held where it was in our DFT code's calculation of the field gradients.", "Mn: Vzz = −2.51 at 35° to its shortest bond (to O) and η = 0.89, so ⁵⁵Mn has C_Q = 20.1 MHz and its highest NQR line at 5.40 MHz.", "Vzz at other sites: Ca +3.42, O1 −2.69 (with η = 0.86, so of unsure sign), O2 −3.14.", "VASP can't search for the lowest filling of the d orbitals, so it was started from the one that our DFT code found, and kept that.", "In our tests in r²SCAN, gradients of over 10²¹ V/m² differed between the two codes by 2.5% in the median, and by 14% or more at one site in ten.", "The number of sites follows from the structure, which the repeat holds, so it isn't checked."], "run_times": {"this_calculation": ["Our DFT code, r²SCAN+U single point, 3 runs (7 atoms, spin-polarised): from 10 s (60 k-points, light settings) to 20 s (112 k-points) on 4 vCPUs (Intel Xeon), summing to 47 s.", "Our DFT code, r²SCAN+U single point (7 atoms, 462 k-points, spin-polarised): 15 s on 16 vCPUs (Intel Xeon).", "Our DFT code, r²SCAN+U search for the lowest filling of the orbitals, 2 runs (7 atoms, 30 k-points, spin-polarised, light settings): 10 to 11 s each on 4 vCPUs (Intel Xeon)."]}}], "notes_on_the_results": {"notes": ["By Löwdin's projections, Mn's d orbitals hold 5.08 electrons, and dxy + dx²−y² − (dxz + dyz)/2 − dz² is +0.17, with z along the axis of Vzz. These counts move charge from anions to cations, so they compare only between sites with like neighbours, and to about 0.03 electron. A positive imbalance makes Vzz more positive, but uneven p orbitals, which aren't counted, often outweigh it.", "Where the asymmetry is near 1, Vzz's sign and axis say little.", "The remaining notes are on the crystal's structure and ground state.", "The crystal lies 65 meV per atom above another structure of this formula, a measured one (COD 9012372) in space group Pbcm.", "The electrons with a U may settle in several states, and this is the lowest that a search found in this cell."]}, "run_times": {"this_property": ["Our DFT code, r²SCAN+U single point with electric field gradients (7 atoms, 462 k-points, spin-polarised): 24 s on 16 vCPUs (AMD EPYC).", "Our DFT code, r²SCAN+U single point (7 atoms, 462 k-points, spin-polarised): 27 s on 16 vCPUs (AMD EPYC).", "Together these used 14 vCPU-minutes."]}}